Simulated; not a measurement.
{"step": "SiH3CH3* → SiH2CH3* + H*", "covered_by": "F*, 8 in the cell, or 5.1 a nm²", "face": "IrSi(011)", "about": "Part of a network of reactions for the thermal atomic layer deposition of IrSi on itself. The slab was cut from the crystal at rev-vdW-DF2's lattice (a = 5.556, b = 3.295, c = 6.265 Å), and is 7.4 Å thick, with its lowest 50% of atoms held and Si outermost. In rev-vdW-DF2 it had the lowest surface energy, by only 1 to 3%, of 38 endings of 9 low-index faces that aren't polar, each in its smallest cell, at chemical potentials midway between those of the film's equilibria with its two neighbouring solids. In rev-vdW-DF2's tests of this slab with Cl, CO and an adatom, a finer k-mesh than the energies' moved an energy of adsorption by up to 0.03 eV (1.6%), and more held layers by 0.07 eV (4.1%), where the percentages are of those energies' mean size.", "method": "Plane-wave PAW DFT in our DFT code. rev-vdW-DF2 made the structures and vibrations, from starts that learned potentials proposed, and r²SCAN+rVV10, optB88-vdW and RPBE are single points on those structures. optB88-vdW is close kin to rev-vdW-DF2, so their agreement shows little. RPBE has no dispersion, so it binds large fragments too weakly, to the slab and to each other. A star marks what is adsorbed. Energies are electronic, with no zero-point energy unless they say so. PET-MAD ran with D3 dispersion. The slab is Ir48Si48, with its lowest 48 atoms held, in a cell of 1.57 nm² by 25 Å, with a dipole correction. Its k-mesh is 2×2 shifted for structures and 2×2 shifted for energies, which are extrapolated from a Gaussian smearing of 0.2 eV. Each energy had a search for lower electronic states. rev-vdW-DF2's also tested for a magnet, and the other methods have spin only where it found one. In a bond or a structure the slab's atoms are marked (s) and the layer's (l), and z is from the slab's highest atom under the layer alone. Atoms count as bonded within 1.22 times the sum of their covalent radii plus 0.1 Å, and hollows of different stacking aren't told apart. Wavenumbers are with the slab held still, so by the reduced mass the stretch of a bond to one of its atoms is too low, by up to about half where that atom is much the lighter. The layer is held still too, so the stretch of a heavy atom's bond to one of its light atoms can be several times too low. The layer's copies are spectators, and whatever the equation names is added to them. Every structure has that same count, which stay whole on the slab but are arranged anew, and its energy is taken against the layer alone, as its own search arranged it, which needn't be the lowest way. What is added can squeeze the spectators into the rest of a small cell, which can cost more than on a wide face at this coverage. Only a metal atom that is added, bare or in a complex, may bond to spectators, and not if one of its ligands is their like. Any other bond to one counts as another species, and so as another step. Whether such a layer would form, or last at a process's temperature, isn't tested here. Each reactant and product is at its lowest found, in a cell of its own with the whole layer. But SiH3CH3* was sought by landing the free molecule, so a lower form may lie behind a barrier. A path may pass through such a form, and the values still count from the given one.", "the_layer_alone_in_rev-vdW-DF2": {"copies_by_their_bonds": {"F to 1 Si": 8}}, "search": "The learned potential PET-MAD began 18 scans and 40 guesses with the bonds half made, tried tops in 64 further arrangements of the spectators, and refined the lowest. DFT tried 3 of its lowest paths, and a lower one may exist. Moves between sites, of the spectators too, are taken to be faster than the step.", "known_errors": ["Against 15 barriers of small molecules on Ru, Rh, Ir and NiAl, derived from measurements (three are those of functionals that match molecular beams, one of them RPBE), the mean absolute error was 0.41 eV (46% of the mean size) in rev-vdW-DF2, 0.50 (55%) in r²SCAN+rVV10, 0.35 (39%) in optB88-vdW and 0.16 (18%) in RPBE. On average rev-vdW-DF2 put the 7 from the gas 0.56 eV (77%) too low, the 5 splittings on the surface 0.29 eV (31%) too low and the 3 recombinations 0.28 eV (22%) too high. In rev-vdW-DF2, 29 differences between them of over 0.2 eV (0.87 on average) were 58% off, and 86% had the right sign. So rev-vdW-DF2 missed our pass mark (0.2 eV and 25%, with differences under 50% off and 85% right in sign). RPBE met it. Trends between faces are barely tested. No measured case had a halogen, a precursor or a large ligand, or was on Mo or a silicide.", "That check is of clean faces. Among spectators only two values were checked, water's binding among O on Ru and CO's barrier to burning among O on Rh (with 0.44 of a layer, against the measured 0.5), and the mean absolute error was 0.18 eV (20% of the mean size) in rev-vdW-DF2, 0.33 (37%) in r²SCAN+rVV10, 0.18 (21%) in optB88-vdW and 0.27 (30%) in RPBE. These are too few for a pass.", "A lower arrangement may exist. A fragment that is no step's reactant has seldom had such a start.", "Of 161 random states and tops on covered faces, a search twice as long from another seed found one lower by over 0.1 eV for 29 (18%), by 1.12 eV at most, and only a higher one for 25. It found one for 1 of the 2 that had none.", "In 14 random cases with no spin in the narrower cells, VASP's r²SCAN+rVV10 gave the saddles' heights over their two ends within 0.008 eV of this program's on average (1.0% of their mean size), and 0.04 eV at worst."], "outcome": "The top is a saddle that was converged on DFT's forces, with a negative curvature along its mode. DFT relaxations from its two sides gave the structures before and after it. Those could stop at 0.05 eV/Å, so either may be a shelf and no true minimum.", "top_above_the_reactants_eV": {"covered": {"rev-vdW-DF2": 0.09, "r²SCAN+rVV10": 0.03, "optB88-vdW": 0.15, "RPBE": 0.22, "range": "0.19 eV, 155% of their mean size (0.12 eV without RPBE)"}}, "top_above_the_free_molecule_eV": {"covered": {"rev-vdW-DF2": -0.65, "r²SCAN+rVV10": -0.78, "optB88-vdW": -0.67, "RPBE": 0.23, "range": "1.01 eV, 173% of their mean size (0.13 eV without RPBE)", "signs": "differ, but only by RPBE's"}, "clean": {"rev-vdW-DF2": -0.35, "r²SCAN+rVV10": -0.42, "optB88-vdW": -0.37, "RPBE": 0.24}}, "top_above_the_products_eV": {"covered": {"rev-vdW-DF2": 1.7, "r²SCAN+rVV10": 2.0, "optB88-vdW": 1.53, "RPBE": 1.55, "range": "0.47 eV, 28% of their mean size (0.47 eV without RPBE)"}, "clean": {"rev-vdW-DF2": 1.6, "r²SCAN+rVV10": 1.95, "optB88-vdW": 1.35, "RPBE": 1.38}}, "reaction_energy_eV": {"covered": {"rev-vdW-DF2": -1.62, "r²SCAN+rVV10": -1.96, "optB88-vdW": -1.39, "RPBE": -1.33, "range": "0.63 eV, 40% of their mean size (0.57 eV without RPBE)", "signs": "agree"}}, "rise_of_the_top_from_the_clean_face_eV": {"rev-vdW-DF2": -0.31, "r²SCAN+rVV10": -0.35, "optB88-vdW": -0.3, "RPBE": -0.01, "range": "0.34 eV, 140% of their mean size (0.05 eV without RPBE)", "signs": "too near zero to tell"}, "rates": {"about": "By transition-state theory, at kT/h over the highest in free energy of the top and the two sides, with no tunnelling, diffusion or count of equivalent paths. Where two fragments meet, a constant is per site, and is to be multiplied by both coverages. The adsorbate's atoms vibrate harmonically on a rigid slab, with imaginary modes and those under 50 cm⁻¹ raised to that, which understates the entropy of what is loosely bound. They leave out the layer's own vibrations and the entropy of its arrangements.", "°C": [200, 300, 400], "forward": {"rev-vdW-DF2_zero_point_change_to_the_top_eV": 0.0, "rev-vdW-DF2_prefactor_over_the_top_at_300_°C_per_s": "1.3e+12", "log10_rate_constant_per_s": {"rev-vdW-DF2": [11.2, 11.3, 11.4], "r²SCAN+rVV10": [11.7, 11.8, 11.8], "optB88-vdW": [10.5, 10.8, 11.0], "RPBE": [9.7, 10.1, 10.4], "range": [2.0, 1.7, 1.4], "range_without_RPBE": [1.2, 1.0, 0.8]}}, "backward": {"rev-vdW-DF2_zero_point_change_to_the_top_eV": -0.01, "rev-vdW-DF2_prefactor_over_the_top_at_300_°C_per_s": "2.1e+13", "log10_rate_constant_per_s": {"rev-vdW-DF2": [-4.7, -1.5, 0.7], "r²SCAN+rVV10": [-7.9, -4.1, -1.5], "optB88-vdW": [-2.9, 0.0, 2.0], "RPBE": [-3.1, -0.2, 1.8], "range": [5.0, 4.1, 3.5], "range_without_RPBE": [5.0, 4.1, 3.5]}}, "from_the_gas": {"about": "Of an ideal gas that is trapped at every collision, and then either leaves or takes this step, on 15 sites a nm². It assumes a free way to where the path begins, which may be a ready hole in the layer, so the real chance may be orders of magnitude lower.", "collisions_per_site_and_s_at_10_Pa": [12000.0, 11000.0, 10000.0], "log10_chance_per_collision_if_the_way_in_is_free": {"rev-vdW-DF2": [0.0, 0.0, 0.0], "r²SCAN+rVV10": [0.0, 0.0, 0.0], "optB88-vdW": [0.0, 0.0, 0.0], "RPBE": [-6.8, -6.2, -5.7], "range": [6.8, 6.2, 5.7], "range_without_RPBE": [0.0, 0.0, 0.0]}}}, "in_rev-vdW-DF2": {"apart": {"SiH3CH3*": "H to 1 Ir", "SiH2CH3*": "Si to 2 Ir; H to 1 Ir", "H*": "H to 1 Ir"}, "along_the_path": {"before": {"eV_against_the_top_on_the_structures_mesh": -0.09, "parting_Si5–H6_Å": 1.59, "bonded": "H to 1 Ir"}, "top": {"eV_against_the_top_on_the_structures_mesh": 0.0, "parting_Si5–H6_Å": 1.71, "bonded": "Si to 1 Ir; H to 1 Ir"}, "after": {"eV_against_the_top_on_the_structures_mesh": -0.13, "parting_Si5–H6_Å": 2.2, "bonded": "Si to 1 Ir; H to 2 Ir"}}, "at_the_top": {"bonds_to_the_slab_Å": {"Si5–Ir(s)": [2.87], "H6–Ir(s)": [1.71]}, "own_bonds_Å": {"C1–H2": 1.1, "C1–H3": 1.1, "C1–H4": 1.1, "C1–Si5": 1.86, "Si5–H6": 1.71, "Si5–H7": 1.48, "Si5–H8": 1.49}, "bader_charge_e": 0.28, "bader_charges_e": {"C1": -0.75, "H2": 0.04, "H3": 0.04, "H4": 0.06, "Si5": 2.54, "H6": -0.41, "H7": -0.61, "H8": -0.62}, "work_function_eV": {"the_layer_alone": 6.68, "with_it": 6.14}, "wavenumbers_cm-1": "71i 78 100 131 160 178 352 453 589 669 715 827 860 908 930 1245 1390 1398 1727 2164 2249 2949 3023 3059", "to_the_nearest_spectators_Å": ["H4–F(l) 2.56", "Si5–F(l) 3.15", "Si5–F(l) 3.25"], "structure_Å": "C1 0.00 0.00 2.64; H2 0.41 -0.83 2.05; H3 0.22 -0.20 3.70; H4 -1.09 0.02 2.51; Si5 0.77 1.64 2.21; H6 1.43 1.57 0.63; H7 -0.01 2.80 2.67; H8 2.19 1.77 2.66; Ir(s) 0.46 2.30 -0.56; F(l) -3.01 -1.41 1.61; F(l) -2.27 2.19 1.61; F(l) 0.86 4.84 1.64"}}, "notes": ["On the clean face, the saddle's mode hardly changes the reacting Si–H distance, so it's mainly another motion, such as a turn, a slide or an approach to the slab."], "doubts": ["The barrier to getting through the layer from the gas has no estimate here, and may be what limits this step.", "Some of these results are doubtful; see the notes after them."], "notes_on_the_results": {"doubts": ["On PET-MAD 7 of 56 starts of SiH3CH3* broke up, so it may split where it reaches the slab, as most of those starts put it in a ready hole in the layer. Its state is only the lowest that stayed whole."]}, "run_times": ["a search for a fragment's layers with the learned potential PET-MAD (120 atoms): 2,787 s on 16 vCPUs (AMD EPYC).", "anneals by molecular dynamics, and relaxations with a learned potential, and not DFT (104 atoms): 129 s on one shared H100.", "relaxations with a learned potential, and not DFT (104 atoms): 2 s on one shared H100.", "rev-vdW-DF2 relaxation of a slab in our DFT code, 2 runs (104 atoms): 80 to 118 s each on 16 vCPUs (AMD EPYC).", "rev-vdW-DF2 single point on a slab in our DFT code, with a search for lower electronic states, 4 runs (104 to 112 atoms): 55 to 849 s each on 16 vCPUs (AMD EPYC, Intel Xeon).", "a search for a fragment's poses with the learned potential PET-MAD (104 atoms): 305 s on 16 vCPUs (AMD EPYC).", "a search for a step's saddles with the learned potential PET-MAD, 2 runs (104 to 112 atoms): 1,221 to 1,426 s each on 16 vCPUs (Intel Xeon).", "a search for a fragment's poses among spectators with the learned potential PET-MAD (112 atoms): 814 s on 16 vCPUs (AMD EPYC).", "rev-vdW-DF2 search for a saddle and its ends in our DFT code, with the learned potential PET-MAD choosing the steps (112 atoms): 2,533 s on 16 vCPUs (Intel Xeon).", "r²SCAN+rVV10 single point on a slab in our DFT code, with a search for lower electronic states, 2 runs (104 to 112 atoms): 221 to 267 s each on 16 vCPUs (Intel Xeon).", "optB88-vdW single point on a slab in our DFT code, with a search for lower electronic states, 2 runs (104 to 112 atoms): 58 to 88 s each on 16 vCPUs (AMD EPYC, Intel Xeon).", "RPBE single point on a slab in our DFT code, with a search for lower electronic states, 2 runs (104 to 112 atoms): 82 to 104 s each on 16 vCPUs (Intel Xeon).", "rev-vdW-DF2 force constants of an adsorbate by finite differences in our DFT code, 2 runs (112 atoms): 617 to 1,167 s each on 16 vCPUs (AMD EPYC, Intel Xeon)."]}